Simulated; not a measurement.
{"formula": "VIrP", "space_group": "Pnma", "property": "band gap", "method": {"name": "HSE06, without phonons or spin–orbit coupling", "program": "dft", "known_error": "In our tests on 44 magnetic insulators of 3d metals, HSE06 missed the measured gap, mostly an edge of absorption, by 0.7 eV on average, and was usually too wide."}, "notes": ["HSE06's band edges were sought on its k-mesh, at points where the ground state's bands lie at or near their edges, and where its own levels pointed to a narrower gap. So a place that symmetry doesn't fix is usually taken from those bands, and is only rough.", "HSE06 can open a false gap in a magnetic chalcogenide, pnictide or intermetallic compound of V, Cr, Fe, Co or Ni that is really a metal, or make a real gap far too wide: in one of our tests three times the measured one.", "HSE06 with spin–orbit coupling isn't set up here for magnets.", "Spin–orbit coupling, which is left out, may change this gap.", "Coordinates of k are in the reciprocal axes of the conventional cell.", "The remaining notes are on the crystal's structure and ground state.", "The ground state's two gaps alone don't show whether spin–orbit coupling has inverted the bands.", "r²SCAN can choose the wrong magnetic order, or give one to a crystal that really has none."], "caution": "The crystal's structure or ground state is in some doubt; see the notes after the results.", "structure": {"cell": {"a": 6.172, "b": 3.766, "c": 6.973}, "sites": [["V", "4c", 0.028, 0.25, 0.1684], ["Ir", "4c", 0.1464, 0.25, 0.5666], ["P", "4c", 0.2585, 0.25, 0.8782]], "relaxed_in": "r²SCAN", "starting_structure": "a calculated one from the Alexandria database"}, "values": {"band_gap_eV": 0.58, "gap_type": "indirect", "valence_top_at": "Γ", "conduction_bottom_at": "near k = (0.5, 0.25, 0)", "least_direct_gap_eV": 0.82, "least_direct_gap_at": "near k = (0, 0.07, 0)", "band_gap_with_spin_orbit_eV": null}, "ground_state": {"method": "r²SCAN", "program": "dft", "energy_above_hull_meV_per_atom": 0, "band_gap_eV": 0.28, "band_gap_with_spin_orbit_eV": 0.25, "magnetic_order": "antiferromagnetic"}, "notes_on_the_results": {"notes": ["The remaining notes are on the crystal's structure and ground state.", "Calculated moments can open a gap as narrow as this crystal's in one that is really a metal, as r²SCAN's do in TaSe₂, though a real gap may also be wider."]}, "run_times": {"this_property": ["HSE06 single point with band energies, 4 runs (12 atoms, 54 k-points, spin-polarised): from 2.4 min (bands at 8 k-points) to 3.6 min (bands at 5 k-points) on 16 vCPUs, summing to 11 min.", "HSE06 single point (12 atoms, 54 k-points, spin-polarised): 49 s on 16 vCPUs (AMD EPYC).", "Together these used 3.2 vCPU-hours."]}}